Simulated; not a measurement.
{"formula": "CuNbO3", "space_group": "P2_1/c", "property": "point defect", "of": {"defect": "Mg on Cu's site"}, "method": {"name": "r²SCAN supercell at one k-point, searched from several starting structures in PBEsol, relaxed in VASP, given its energies by single points in our DFT code, corrected for its size, and set against HSE06's band edges", "program": "VASP 6.6.1 for the supercells' structures, with our DFT code for their energies, our DFT code for the band edges and the permittivity, and pydefect 0.10.1 for the correction", "known_error": "Twenty donors' levels were 0.15 eV from measured ones on average, but the seven deeper than 0.1 eV were 0.4 off and the worst 1.4; formation energies were 0.5 eV off for Schottky and Frenkel pairs, nearly all in halides, and a like calculation of neutral oxygen vacancies was 0.8 eV off. All those tests but the oxygen vacancies' had VASP's energies for the supercells, and not our DFT code's. The cells weren't relaxed again in our DFT code, which would usually change the energies only slightly."}, "notes": ["Charges from +1 to −1 were calculated, in a supercell of 80 atoms whose images lie 10.2 Å apart. There, at one mean-value k-point, away from Γ, VASP relaxed eleven defect structures with PBEsol, and then, with r²SCAN, the best at each charge that the defect held. A relaxation stops, often at its first step in the second functional, once it is predicted to gain under 4 meV more in the first or 8 meV in the second, and that gain is counted. One that runs out of steps may have up to 50 meV left. The size correction (after Kumagai and Oba) uses a static permittivity of 35 to 54 by axis. Of two sites it is on the one that is lowest at a charge of +1, by 0.00 eV in PBEsol. Its other charges were started only there, and on another site its levels may differ.", "Only the nearest neighbours are listed, so longer bonds may be left out.", "The remaining notes are on the crystal's structure and ground state.", "A real form can lie above another if it is made at high pressure or temperature. DFT can also misrank two forms, as r²SCAN puts rutile above anatase, and hcp Co above bcc.", "r²SCAN binds monovalent Cu in oxides too weakly against divalent Cu and the metal, by about 0.1 eV for each Cu atom in our test against measurement. So it makes Cu₂O unstable against CuO and Cu, though the real one is stable.", "r²SCAN puts Cu's and Ag's filled d levels too high, so such a compound's gap is typically 0.8 to 1.5 eV too narrow, and can close."], "caution": "Some of these results are doubtful; see the notes after them.", "values": {"host_band_gap_eV": 1.82, "stable_charges": [1, 0], "further_charges_may_be_stable": true, "transition_levels": [{"charges": "+1/0", "above_valence_band_eV": 1.81, "below_conduction_band_eV": 0.01, "kind": "shallow donor"}], "formation_energy_with_fermi_level_at_valence_band_top_eV": {"+1": -0.4, "0": 1.41}, "formation_energy_with_fermi_level_in_mid_gap_eV": 0.51, "growth_for_these_energies": {"favours_the_defect": "most", "chemical_potentials_from_elements_at_0_K_eV": {"Mg": -5.17, "Cu": 0.0}, "in_equilibrium_with": ["the phases into which the crystal would decompose, in its place", "solid CuO from the Materials Project", "solid Nb₂O₅ from the Materials Project", "solid MgNb₂O₆ from the Materials Project"]}}, "structure": {"cell": {"a": 5.65, "b": 5.115, "c": 7.685, "beta": 95.35}, "sites": [["Cu", "4e", 0.2403, 0.2303, 0.0025], ["Nb", "4e", 0.2584, 0.732, 0.2815], ["O", "4e", 0.0527, 0.0646, 0.8079], ["O", "4e", 0.247, 0.6215, 0.0056], ["O", "4e", 0.437, 0.0549, 0.1917]], "relaxed_in": "r²SCAN", "starting_structure": "a measured one from the Crystallography Open Database"}, "ground_state": {"method": "r²SCAN", "program": "our DFT code", "energy_above_hull_meV_per_atom": 73, "magnetic_order": "none"}, "notes_on_the_results": {"notes": ["Aligned by the mean electrostatic potential, HSE06's valence-band top lies 0.89 eV below r²SCAN's, and its conduction-band bottom 0.12 eV above r²SCAN's, whose gap is 0.82 eV with the supercell's settings. Unless it is said below, a deep level stays put while those edges move, so its depth changes by that edge's shift.", "The formation energies and levels are from single points in our DFT code with r²SCAN, at the same k-point, on the structures that VASP relaxed: the perfect cell's and the defect's at a charge of +1. The elements' energies are our DFT code's too, as the chemical potentials are. The structures, the spins, the orbitals that decide which states count and the band masses are VASP's. So are r²SCAN's own gap and band edges above.", "The level (+1/0) is shallow: no deeper state of its electron was found by a search that began in PBEsol, and a hydrogen-like model with a calculated band mass of 1.3 free-electron masses binds it by under 0.01 eV.", "At a charge of +1, it has 6 O at 2.00 to 2.18 Å, where Cu had 3 O at 1.94 to 2.00 Å, and lies 0.7 Å off the site.", "These energies put the crystal 73 meV per atom above its competing phases of other formulas, so it is taken as level with them, which narrows the chemical potentials' range or fixes them.", "At a charge of −1 the extra electrons spread widely from each of the search's usual starting structures that settled in PBEsol, whose conduction band lies too low. So four distorted starting structures were relaxed again at a k-point where that band lies 0.22 eV higher. None gave a settled structure with those electrons localised in the gap. A DX centre isn't ruled out.", "O₂ is taken as no richer than at 1000 K and 1 bar, and all else is at 0 K. With the Fermi level less than 0.40 eV above the valence-band top its energy is below zero, so it would form until it had pushed the Fermi level back. No growth is in equilibrium with so unstable a crystal. Its own atoms' chemical potentials are on average 0.07 eV higher than those that are used, and one element's may be many times that, which would shift the formation energies, but not the levels.", "The remaining notes are on the crystal's structure and ground state.", "The crystal's relaxation began in space group Pc with 20 atoms in the primitive cell, and ended within 0.03 Å of the higher symmetry of space group P2_1/c.", "Another structure of this formula, a measured one (COD 1530352) in space group C2/m, lies 41 meV per atom below the crystal."]}, "run_times": {"this_property": ["Our DFT code, r²SCAN single point (20 atoms, 48 k-points): 16 s on 4 vCPUs (Intel Xeon).", "Our DFT code, r²SCAN single point (20 atoms, 168 k-points): 8 s on 16 vCPUs (AMD EPYC).", "Our DFT code, HSE06 single point with band energies (20 atoms, 72 k-points, bands at 4 k-points): 2.9 min on 16 vCPUs (Intel Xeon).", "Our DFT code, r²SCAN single point with band energies (20 atoms, 80 k-points, bands at 4 k-points): 19 s on 4 vCPUs (Intel Xeon).", "Our DFT code, r²SCAN DFPT Γ-point phonons, permittivity and Born charges with their ground state (20 atoms, 96 k-points, further k-points of its own for the field's response): 1.9 min on 16 vCPUs (AMD EPYC).", "pydefect, finite-size charge corrections, 13 runs: 2 to 3 s each on 4 vCPUs, summing to 33 s.", "Our DFT code, r²SCAN single point, 2 runs (80 atoms, 1 k-point): 21 s and 24 s (charged cell) on 4 vCPUs (Intel Xeon).", "Its runs, timed or not, include those on the perfect crystal, and any on an element, but not those behind its hull of competing phases."]}}